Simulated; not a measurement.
{"formula": "Nb4Ru4Ir5", "space_group": "I4/m", "property": "orbital make-up of the electronic states", "method": {"name": "r²SCAN, with Löwdin's projections of the states", "program": "our DFT code", "known_error": "In our tests on 61 crystals, our DFT code and VASP agreed within 0.05 eV on a centre and 1 point on a share nine times in ten, but another choice of orbitals often changes a share by 10 to 60% of itself, and typically moves a centre by 0.1 eV, or by 0.3 for an early metal's d and 0.7 for a metal's p."}, "notes": ["Our DFT code projects the states on free atoms' orbitals, made orthogonal by Löwdin's method, and our own script averages over energy, so counts and shares are approximate.", "A shell's centre is the mean energy of the middle 80% of its filled states, over all its element's atoms, and its marks are the means around their 10% and 90% points. Its count includes its share of the bonds, so a formally empty shell has one too.", "Energies are from the Fermi level, and states are counted down to −12 eV, or −17 for Nb 4d. A shell may have gaps between its marks, so its centre is a mean and needn't be a level. Weight in a distant band can pull a mark far out, and the centre too.", "Densities of states are of both spins, and are converged to about 5%, except beside narrow peaks and in dips. Those at the Fermi level are averaged over about 0.1 eV, so beside a steep edge they take in its tail.", "The rest of the states lies in shells that aren't named, such as most elements' outer s, or in no orbital, as between the atoms. Most metals' empty p shells aren't projected on, so their neighbours' counts and shares take in part of that weight.", "These states are calculated without spin–orbit coupling, which would split Ir 5d."], "values": {"filled_shells": {"Nb 4d": {"electrons_per_atom": 4.1, "centre_eV": -3.29, "lower_mark_eV": -6.0, "upper_mark_eV": -0.9}, "Ru 4d": {"electrons_per_atom": 7.2, "centre_eV": -2.99, "lower_mark_eV": -5.3, "upper_mark_eV": -0.9}, "Ir 5d": {"electrons_per_atom": 7.8, "centre_eV": -3.71, "lower_mark_eV": -6.0, "upper_mark_eV": -1.4}}, "states_at_the_fermi_level_per_eV_per_atom": 0.55, "mean_states_per_eV_per_atom_in_ranges_from_the_fermi_level": {"−1.5 to 0 eV": 0.77, "−0.3 to 0 eV": 0.51, "0 to 0.3 eV": 0.69, "0 to 1.5 eV": 0.88}, "shares_at_the_fermi_level_percent": {"Ru 4d": 41, "Nb 4d": 27, "Ir 5d": 22, "the rest": 10}, "states_at_the_fermi_level_per_eV_per_atom_of_its_element": {"Nb 4d": 0.48, "Ru 4d": 0.74, "Ir 5d": 0.32}}, "structure": {"cell": {"a": 10.039, "c": 3.89}, "sites": [["Nb", "8h", 0.1367, 0.2307, 0], ["Ru", "8h", 0.0768, 0.6057, 0], ["Ir", "2a", 0, 0, 0], ["Ir", "8h", 0.3081, 0.4569, 0]], "relaxed_in": "r²SCAN", "starting_structure": "a calculated one from the Alexandria database"}, "ground_state": {"method": "r²SCAN", "program": "our DFT code", "energy_above_hull_meV_per_atom": 84, "magnetic_order": "none"}, "notes_on_the_results": {"notes": ["Within 1.5 eV of the Fermi level the density of states, per eV and atom and averaged over about 0.1 eV, is highest (1.22) at the lower end of that range. Within 1.5 eV of the Fermi level it is lowest (0.50) at −0.15 eV."]}, "run_times": {"this_property": ["Our DFT code, r²SCAN single point with density of states (13 atoms, 10×10×10 k-mesh, 18×18×18 k-mesh for the density of states): 3.7 min on 16 vCPUs (Intel Xeon)."]}}